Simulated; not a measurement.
{"stack_from_the_bottom_up": "Cu(111) | about 10 Å of melt-quenched W2N | Cu(111)", "subject": "The electrical resistance and the adhesion of a thin melt-quenched film between two conductors, as at the floor of a via in a chip's wiring.", "series": ["Conductors on both sides of about 10 Å of melt-quenched W2N (what changes is the conductor)", "Liners between two crystals of Cu(111) (what changes is the liner, which is one sheet, a film of about 1 nm, or a few such films)"], "method": {"structure": "Plane-wave PAW r²SCAN in our DFT code, at 0 K, with a smooth cutoff centred on 510 eV and no spin–orbit coupling. The slab has 200 atoms and 78 Å², with vacuum beyond it and a dipole correction. Its crystals share one plane lattice, at which each bulk was relaxed along the normal. Each lead's outer planes keep that bulk's spacing, and the upper ones move as one block. The rest was relaxed with 10 k-points in the plane and 0.2 eV of Gaussian smearing, without spin.", "search": "The film's atoms were placed at random and heated to 5000 K between frozen leads, at a chosen density, on the learned potential PET-MAD-XS. It was cooled at once or within up to 7 ps (with every mass set to 40 u), and then briefly warmed to 700 K with the leads and its thickness free. Of 45 such quenches, PET-MAD picked the lowest that kept both leads whole and were nowhere much ordered, or else the least ordered. r²SCAN relaxed 3, which can order one further, and its lowest is given. So they're small samples of a very fast quench, chosen against order, and neither the film's lowest form nor a deposited film.", "resistance": "Landauer transmission at zero bias between two semi-infinite perfect crystals, from plane-wave PAW DFT in our DFT code, in r²SCAN, PBEsol and LAK (the meta-GGA of Lebeda, Aschebrock and Kümmel), all on one structure. The junction's potential comes from a slab of 340 atoms, with about 15 Å or more of each crystal, k-points that span 38 Å or more, a Gaussian smearing of 0.1 eV and no search for lower electronic states. Each crystal's potential comes from a bulk run of its own. The plane waves fade out smoothly around 510 eV in r²SCAN, 480 eV in PBEsol and 570 eV in LAK. The conductance per area, G, is averaged over the electrons' energies at 300 K, with the atoms at rest, and is summed over 74 inequivalent k-points in r²SCAN, on a fixed mesh of 12×12. With G₁ and G₂ the perfect crystals' ballistic conductances, the specific resistance is 1/G − (1/G₁ + 1/G₂)/2, a formula that takes the arriving electrons' directions to be randomised. 1 fΩ m² is 10⁻¹⁵ Ω m².", "adhesion": "The stack is parted at the weakest rigid cut that was found, which may run through the film, along one of its faces or just inside a lead. The rigid work of separation leaves each half's atoms as they were. The potentials ranked 100 partings, and r²SCAN their best 3. The relaxed work is the same cut's, and is lowered by any energy that the quenched film frees by rearranging, so that cut or another may relax to much less. The whole film is also parted rigidly from each lead, which strips off any of its light atoms that have bonded to that lead, and can leave one with no neighbour. Each half keeps the stack's plane lattice, and for the relaxed work was shaken and relaxed by r²SCAN, with no search for reconstructions. The energies are single points with 22 k-points and 0.15 eV of smearing, extrapolated to none, each with a search for lower electronic states, which tries other magnetic orders in r²SCAN only. PBEsol and RPBE use r²SCAN's structures, scaled evenly to their own mean volume of the two leads."}, "checks_and_errors": {"resistance": "This method missed its lab check. On sharp joins of 27 pairs of elemental metals, the main method differed from the resistances measured in cold, mostly sputtered multilayers by a factor of 1.8 on average, with 16 too high, and several off by over threefold. A magnet counted by a quarter of the sum of its two spins' resistances. Without the 4 pairs that mix most in those samples the mean factor was 1.6. Where two pairs' measurements differ by over 75%, it ordered them rightly 83% of the time. Through a layer of h-BN it was many orders of magnitude under the one measurement, whose transferred sheet may not have been in clean contact. We found no usable measurement for a conducting liner, a residue or a compound's join. As a second code, SIESTA with TBtrans repeated 88 of our smaller junctions in PBEsol, on the same structures and by the same formula. Of those, 53 had a liner or residue, and 81 were drawn at random. It gave no result on 2 more. It hadn't finished 2 more. Our DFT code's whole resistance differed from SIESTA's by a median 1.9%, and by at most 17%.", "adhesion": "Works of adhesion missed our lab check, on 12 similar pairs, nearly all with Cu. Clean cells at 0 K differed from the measurements, most of which were made hot, by 99% of their size on average (10 too high).", "our_tests_of_these_stacks": "In 12 stacks without a quenched film, longer leads with refined k-points moved the resistance by under 4%, but by 9% through graphene, and in eight denser k-points moved the work by under 1%. The other samples show how much the arrangement matters. No wider repeat or slower quench was tried.", "limits": "Each sample is one small periodic patch, whose atoms are at rest. Semilocal functionals can make an oxide or a nitride conduct too well."}, "layers_in_r²SCAN": {"lower Cu": {"crystal": "fcc", "surface_cells": 14, "principal_strains_in_the_plane_percent": [0.0, 0.0], "strain_along_the_normal_percent": 0.0}, "W2N": {"atoms": {"W": 40, "N": 20}, "atoms_per_nm2": 77.4, "range_of_their_heights_A": 8.18}, "upper Cu": {"crystal": "fcc", "surface_cells": 14, "principal_strains_in_the_plane_percent": [0.0, 0.0], "strain_along_the_normal_percent": 0.0, "least_angle_between_its_closest_rows_and_those_of_the_crystal_below_deg": 0, "orientation": "the lower lead's, turned by 180° about the normal"}}, "resistance": {"by_method": {"r²SCAN": {"specific_resistance_fOhm_m2": 2.57, "conductance_per_fOhm_m2": 0.2883, "perfect_crystal's_ballistic_conductance_per_fOhm_m2": 1.12, "percent_of_channels_reflected": 74.1, "change_in_the_resistance_on_every_other_k_point_percent": 0.0}, "PBEsol": {"specific_resistance_fOhm_m2": 2.42, "conductance_per_fOhm_m2": 0.301, "perfect_crystal's_ballistic_conductance_per_fOhm_m2": 1.11, "percent_of_channels_reflected": 73.0, "change_in_the_resistance_on_every_other_k_point_percent": 0.2}, "LAK": {"specific_resistance_fOhm_m2": 2.72, "conductance_per_fOhm_m2": 0.2766, "perfect_crystal's_ballistic_conductance_per_fOhm_m2": 1.12, "percent_of_channels_reflected": 75.2, "change_in_the_resistance_on_every_other_k_point_percent": -0.2}}, "range_across_methods_as_percent_of_their_mean": 11.4, "what_it_adds_to_a_via_of_10_by_10_nm_in_r²SCAN_ohm": 25.7}, "adhesion": {"the weakest cut": {"rigid_work_of_separation_J_m2": {"r²SCAN": 3.1, "PBEsol": 3.23, "RPBE": 2.22}, "relaxed_work_of_separation_J_m2": {"r²SCAN": 3.0, "PBEsol": 3.13, "RPBE": 2.16}, "where": "The cut leaves the film whole, and tears 14 Cu from the lower lead (whose planes have 14).", "work_functions_of_the_relaxed_faces_in_r²SCAN_eV": {"lower half": 4.84, "upper half": 4.69}}, "lower Cu | W2N": {"rigid_work_of_parting_the_whole_film_from_that_lead_J_m2": {"r²SCAN": 3.26, "PBEsol": 3.46, "RPBE": 2.59}}, "W2N | upper Cu": {"rigid_work_of_parting_the_whole_film_from_that_lead_J_m2": {"r²SCAN": 3.33, "PBEsol": 3.51, "RPBE": 2.63}}}, "other_samples": [{"upper_lead's_orientation": "turned by 180° about the normal from the given form's", "r²SCAN_energy_over_the_given_form_J_m2": 0.038, "r²SCAN_specific_resistance_fOhm_m2": 2.39, "r²SCAN_rigid_work_of_separation_J_m2": 2.77, "r²SCAN_relaxed_work_of_separation_J_m2": 2.0, "notes": ["The film is disordered, apart from any layering.", "The cut parts the whole film cleanly from the lower lead.", "As the halves relaxed, 8 of the film's 60 atoms moved by over 0.5 Å, and the furthest went 0.9 Å."]}, {"r²SCAN_energy_over_the_given_form_J_m2": 0.166, "r²SCAN_specific_resistance_fOhm_m2": 2.58, "r²SCAN_rigid_work_of_separation_J_m2": 2.9, "r²SCAN_relaxed_work_of_separation_J_m2": 2.76, "notes": ["The film is disordered, apart from any layering.", "The cut leaves the film whole, and tears 14 Cu from the upper lead (whose planes have 14).", "As the halves relaxed, none of the film's 60 atoms moved by over 0.5 Å, and the furthest went 0.2 Å."]}], "bonds_and_charges_in_r²SCAN": {"W2N": {"its_atoms": {"N": {"atoms": 20, "mean_bader_charge_e": -1.53}, "W": {"atoms": 40, "mean_bader_charge_e": 0.81}}, "their_neighbours": {"N-N": {"shortest_A": 2.55}, "N-Cu": {"shortest_A": 2.01, "within_2.44_A": {"for_each_atom": 0.2, "mean_A": 2.06}}, "N-W": {"shortest_A": 1.97, "within_2.59_A": {"for_each_atom": 4.9, "mean_A": 2.11}}, "W-N": {"shortest_A": 1.97, "within_2.59_A": {"for_each_atom": 2.5, "mean_A": 2.11}}, "W-Cu": {"shortest_A": 2.48, "within_3.32_A": {"for_each_atom": 1.6, "mean_A": 2.85}}, "W-W": {"shortest_A": 2.48, "within_3.48_A": {"for_each_atom": 9.2, "mean_A": 2.94}}}, "the_leads'_atoms_that_it_touches_beyond_that_range": {"Cu": {"atoms": 28, "mean_bader_charge_e": -0.06}}}, "the leads' deeper relaxed planes": {"lower Cu": {"Cu": {"atoms": 28, "mean_bader_charge_e": 0.0}}, "upper Cu": {"Cu": {"atoms": 28, "mean_bader_charge_e": 0.0}}}, "net_bader_charge_e_per_nm2": {"lower Cu": -1.2, "W2N": 2.4, "upper Cu": -1.3}}, "notes": ["The film is disordered, apart from any layering: in its most ordered slice of 16 heavy atoms, the strongest Bragg peak off the normal has 0.80 of a lattice's amplitude, against 0.70 for random places.", "Of its 20 N atoms, the lower lead bonds to 2 and the upper to 2.", "As the halves relaxed, none of the film's 60 atoms moved by over 0.5 Å, and the furthest went 0.2 Å."], "structure": {"about": "The relaxed slab. Its first 28 atoms and its next 28 are perfect crystal, which the lower and the upper lead continue.", "cell_A": [[8.7588, 0.0, 0.0], [2.1897, 8.8496, 0.0], [0.0, 0.0, 42.0]], "atoms_A": [["Cu", 5.839, 5.057, 8.564], ["Cu", 5.839, 7.585, 8.564], ["Cu", 3.65, 1.264, 8.564], ["Cu", 3.65, 3.793, 8.564], ["Cu", 3.65, 6.321, 8.564], ["Cu", 1.46, 0.0, 8.564], ["Cu", 1.46, 2.528, 8.564], ["Cu", 1.46, 5.057, 8.564], ["Cu", 10.219, 7.585, 8.564], ["Cu", 8.029, 1.264, 8.564], ["Cu", 8.029, 3.793, 8.564], ["Cu", 8.029, 6.321, 8.564], ["Cu", 5.839, 0.0, 8.564], ["Cu", 5.839, 2.528, 8.564], ["Cu", 5.109, 6.321, 6.5], ["Cu", 2.92, 0.0, 6.5], ["Cu", 2.92, 2.528, 6.5], ["Cu", 2.92, 5.057, 6.5], ["Cu", 2.92, 7.585, 6.5], ["Cu", 0.73, 1.264, 6.5], ["Cu", 9.489, 3.793, 6.5], ["Cu", 9.489, 6.321, 6.5], ["Cu", 7.299, 0.0, 6.5], ["Cu", 7.299, 2.528, 6.5], ["Cu", 7.299, 5.057, 6.5], ["Cu", 7.299, 7.585, 6.5], ["Cu", 5.109, 1.264, 6.5], ["Cu", 5.109, 3.793, 6.5], ["Cu", 8.203, 6.302, 33.178], ["Cu", 8.203, 3.773, 33.178], ["Cu", 8.203, 1.245, 33.178], ["Cu", 10.392, 7.566, 33.178], ["Cu", 1.633, 5.038, 33.178], ["Cu", 1.633, 2.509, 33.178], ["Cu", 3.823, 8.83, 33.178], ["Cu", 3.823, 6.302, 33.178], ["Cu", 3.823, 3.773, 33.178], ["Cu", 3.823, 1.245, 33.178], ["Cu", 6.013, 7.566, 33.178], ["Cu", 6.013, 5.038, 33.178], ["Cu", 6.013, 2.509, 33.178], ["Cu", 8.203, 8.83, 33.178], ["Cu", 7.473, 7.566, 35.242], ["Cu", 7.473, 5.038, 35.242], ["Cu", 7.473, 2.509, 35.242], ["Cu", 9.662, 8.83, 35.242], ["Cu", 9.662, 6.302, 35.242], ["Cu", 9.662, 3.773, 35.242], ["Cu", 0.904, 1.245, 35.242], ["Cu", 3.093, 7.566, 35.242], ["Cu", 3.093, 5.038, 35.242], ["Cu", 3.093, 2.509, 35.242], ["Cu", 5.283, 8.83, 35.242], ["Cu", 5.283, 6.302, 35.242], ["Cu", 5.283, 3.773, 35.242], ["Cu", 5.283, 1.245, 35.242], ["Cu", 8.054, 1.188, 14.752], ["Cu", 8.172, 3.698, 14.843], ["Cu", 7.97, 6.133, 14.67], ["Cu", 5.842, 0.134, 14.627], ["Cu", 5.882, 2.667, 14.795], ["Cu", 5.701, 5.158, 14.733], ["Cu", 5.897, 7.637, 14.88], ["Cu", 3.738, 1.354, 14.654], ["Cu", 3.534, 3.783, 14.637], ["Cu", 3.563, 6.313, 14.986], ["Cu", 3.722, 8.788, 14.619], ["Cu", 1.505, 2.405, 14.971], ["Cu", 1.479, 4.966, 15.15], ["Cu", 10.131, 7.528, 14.765], ["Cu", 7.314, 2.517, 12.728], ["Cu", 7.258, 4.988, 12.674], ["Cu", 7.303, 7.565, 12.699], ["Cu", 5.142, 1.318, 12.614], ["Cu", 5.074, 3.809, 12.676], ["Cu", 5.079, 6.372, 12.71], ["Cu", 2.969, 0.008, 12.648], ["Cu", 2.891, 2.525, 12.634], ["Cu", 2.888, 5.107, 12.72], ["Cu", 2.89, 7.569, 12.706], ["Cu", 0.742, 1.276, 12.689], ["Cu", 9.525, 3.794, 12.789], ["Cu", 9.482, 6.282, 12.73], ["Cu", 9.504, 8.834, 12.644], ["Cu", 6.556, 3.776, 10.616], ["Cu", 6.563, 6.316, 10.637], ["Cu", 4.398, 0.0, 10.612], ["Cu", 4.372, 2.538, 10.596], ["Cu", 4.372, 5.071, 10.637], ["Cu", 4.371, 7.593, 10.623], ["Cu", 2.187, 1.266, 10.605], ["Cu", 2.181, 3.814, 10.633], ["Cu", 2.182, 6.33, 10.621], ["Cu", 0.014, 0.007, 10.619], ["Cu", 8.762, 2.549, 10.649], ["Cu", 8.756, 5.058, 10.652], ["Cu", 8.761, 7.575, 10.624], ["Cu", 6.59, 1.267, 10.603], ["Cu", 1.567, 2.527, 26.833], ["Cu", 3.842, 8.723, 26.875], ["Cu", 3.899, 6.235, 27.047], ["Cu", 3.777, 3.762, 27.087], ["Cu", 3.718, 1.168, 26.96], ["Cu", 6.044, 7.459, 27.068], ["Cu", 6.097, 5.039, 27.018], ["Cu", 5.936, 2.519, 26.756], ["Cu", 8.152, 8.756, 26.72], ["Cu", 8.324, 6.281, 27.264], ["Cu", 8.198, 3.839, 26.65], ["Cu", 8.098, 1.347, 27.074], ["Cu", 10.392, 7.692, 26.943], ["Cu", 1.681, 5.114, 27.004], ["Cu", 9.626, 3.771, 28.973], ["Cu", 0.892, 1.233, 29.001], ["Cu", 3.104, 7.566, 29.05], ["Cu", 3.094, 5.029, 29.115], ["Cu", 3.051, 2.479, 29.039], ["Cu", 5.266, 8.804, 29.056], ["Cu", 5.288, 6.276, 29.125], ["Cu", 5.277, 3.77, 29.038], ["Cu", 5.283, 1.248, 28.908], ["Cu", 7.475, 7.596, 29.101], ["Cu", 7.474, 5.02, 29.118], ["Cu", 7.415, 2.57, 28.999], ["Cu", 9.616, 8.833, 29.023], ["Cu", 9.732, 6.317, 29.156], ["Cu", 8.941, 5.034, 31.133], ["Cu", 8.917, 2.508, 31.075], ["Cu", 2.351, 8.836, 31.094], ["Cu", 2.387, 6.31, 31.161], ["Cu", 2.348, 3.763, 31.11], ["Cu", 2.348, 1.246, 31.11], ["Cu", 4.553, 7.573, 31.137], ["Cu", 4.556, 5.022, 31.146], ["Cu", 4.548, 2.504, 31.085], ["Cu", 4.553, 0.011, 31.106], ["Cu", 6.754, 6.314, 31.143], ["Cu", 6.734, 3.773, 31.136], ["Cu", 6.733, 1.258, 31.083], ["Cu", 8.934, 7.582, 31.142], ["N", 7.387, 0.684, 20.481], ["W", 5.68, 8.406, 24.715], ["W", 3.895, 8.107, 19.466], ["N", 6.873, 6.713, 20.52], ["W", 7.847, 1.405, 22.321], ["N", 1.893, 0.967, 20.61], ["N", 8.888, 2.547, 23.697], ["W", 4.159, 5.291, 19.782], ["W", 8.186, 8.192, 21.331], ["N", 3.912, 2.391, 22.766], ["W", 1.105, 4.125, 24.544], ["W", 3.287, 2.506, 24.796], ["N", 6.778, 6.493, 17.945], ["W", 8.69, 5.661, 22.429], ["W", 3.841, 0.737, 21.478], ["W", 2.723, 6.742, 24.818], ["W", 5.454, 1.252, 23.611], ["W", 1.622, 4.238, 20.134], ["N", 5.935, 3.21, 16.807], ["W", 7.533, 6.206, 24.92], ["W", 2.896, 0.518, 16.895], ["W", 9.028, 1.764, 19.405], ["N", 2.907, 4.036, 18.537], ["N", 3.056, 4.713, 24.278], ["W", 7.672, 2.168, 17.171], ["W", 1.82, 6.994, 20.909], ["W", 9.538, 8.451, 18.747], ["W", 4.205, 4.143, 17.003], ["N", 4.436, 7.086, 23.803], ["W", 5.837, 6.467, 22.292], ["N", 5.318, 3.018, 24.906], ["N", 1.229, 1.859, 17.502], ["W", 1.752, 2.381, 22.383], ["W", 5.806, 1.784, 19.73], ["W", 9.434, 8.055, 23.726], ["W", 7.534, 3.864, 20.096], ["N", 7.042, 4.561, 22.086], ["W", 5.056, 5.191, 24.561], ["N", 9.033, 2.927, 21.09], ["W", 6.61, 8.185, 19.064], ["W", 9.506, 3.915, 17.521], ["W", 5.265, 3.623, 21.847], ["N", 9.526, 6.094, 24.255], ["N", 3.976, 6.781, 21.182], ["W", 7.058, 3.51, 24.002], ["W", 0.34, 0.866, 24.853], ["W", 2.93, 5.072, 22.275], ["W", 8.393, 6.049, 19.286], ["W", 7.966, 7.593, 16.738], ["W", 4.821, 6.697, 17.29], ["N", 7.696, 8.35, 24.723], ["W", 5.253, 1.281, 17.183], ["N", 2.115, 0.98, 23.998], ["W", 3.703, 8.461, 22.453], ["W", 3.034, 1.88, 19.091], ["W", 7.096, 4.83, 16.944], ["N", 9.934, 7.477, 16.803], ["W", 2.21, 6.168, 17.905], ["N", 5.529, 3.863, 19.807], ["W", 2.664, 8.794, 16.931]]}, "run_times": ["r²SCAN relaxation of a bulk crystal, in our DFT code (1 atoms): 4 s on 8 vCPUs (AMD EPYC).", "r²SCAN relaxation of the bulk crystals on their common plane lattice, in our DFT code (1 atoms): 8 s on 8 vCPUs (AMD EPYC).", "melting and quenching of the film with the learned potentials PET-MAD-XS and PET-MAD (200 atoms): 1,384 s on 16 vCPUs (Intel Xeon).", "r²SCAN relaxation of the stack, in our DFT code, 3 runs (200 atoms): 73 to 85 s each on one H200.", "r²SCAN single point, in our DFT code, 31 runs (42 to 200 atoms): 28 to 209 s each on one H200.", "search for the weakest rigid cut with the learned potentials PET-MAD-XS and PET-MAD, 3 runs (200 atoms): 185 to 260 s each on 16 vCPUs (AMD EPYC).", "r²SCAN relaxation of one of the parted halves, in our DFT code, 6 runs (56 to 144 atoms): 11 to 78 s each on one H200.", "PBEsol relaxation of a bulk crystal, in our DFT code (1 atoms): 6 s on 8 vCPUs (AMD EPYC).", "PBEsol single point, in our DFT code, 9 runs (56 to 200 atoms): 17 to 68 s each on one H200.", "RPBE relaxation of a bulk crystal, in our DFT code (1 atoms): 6 s on 8 vCPUs (AMD EPYC).", "RPBE single point, in our DFT code, 9 runs (56 to 200 atoms): 21 to 85 s each on one H200.", "r²SCAN transmission in our DFT code, 3 runs (340 atoms): 182 to 191 s each on one H200.", "PBEsol transmission in our DFT code (340 atoms): 169 s on one H200.", "LAK transmission in our DFT code (340 atoms): 226 s on one H200."]}